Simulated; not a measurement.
{"formula": "HfFeRuSi", "space_group": "F-43m", "property": "spin–orbit splittings at the band edges", "method": {"name": "r²SCAN with spin–orbit coupling", "program": "dft", "known_error": "In our tests on 11 semiconductors with no atom heavier than tellurium, r²SCAN's split-off energies were typically 5% under the measured ones (in Carrier and Wei, arXiv:cond-mat/0403409), while its gaps are usually too narrow, and its spin splittings have had only one test against measurement (Sakano et al., arXiv:1205.3005)."}, "notes": ["The bands, and so the gap, were made self-consistent with spin–orbit coupling, with no atom moved.", "The remaining notes are on the crystal's structure and ground state.", "r²SCAN puts the magnetic metals Cr, Fe and Co too low in energy beside many of their compounds, so one that has been made can seem unstable, most of all where that element is among its competing phases.", "In an intermetallic compound, boride, carbide or silicide of a transition metal, the gap in r²SCAN can be too wide as well as too narrow."], "structure": {"cell": {"a": 6.019}, "sites": [["Hf", "4a", 0, 0, 0], ["Fe", "4c", 0.25, 0.25, 0.25], ["Ru", "4d", 0.75, 0.75, 0.75], ["Si", "4b", 0.5, 0.5, 0.5]], "relaxed_in": "r²SCAN", "starting_structure": "a calculated one from the Open Quantum Materials Database"}, "values": {"r²SCAN_gap_without_the_coupling_eV": 0.57, "r²SCAN_gap_with_the_coupling_eV": 0.56, "valence_top_at": "Γ", "conduction_bottom_at": "X", "valence_split_off_energy_eV": 0.019, "valence_spin_splitting_meV": 0, "conduction_spin_splitting_meV": 0, "conduction_spin_splitting_coefficient_α_eV_Å": "under 0.05"}, "ground_state": {"method": "r²SCAN", "program": "dft", "energy_above_hull_meV_per_atom": 198, "magnetic_order": "none"}, "notes_on_the_results": {"notes": ["Without the coupling, the valence edge at Γ is a threefold level. With it, the edge there is fourfold, counting spins, and a twofold level lies 19 meV lower, which is the split-off energy.", "Without the coupling, the conduction edge isn't a threefold level that lies clear of the other bands, so it gets no split-off energy.", "Spins at the valence edge: the band's two branches lie within 1 meV of each other. At Γ the level is fourfold, or nearly, so no one linear coefficient describes it.", "Spins at the conduction edge: the band's two branches lie within 1 meV of each other. Near X they have no splitting that is linear in k, or one with a coefficient under 0.05 eV Å. The fit gives about 0.036, which is too small to be resolved here."]}, "run_times": {"this_property": ["r²SCAN+SOC single point with band energies (4 atoms, 7×7×7 k-mesh, with a search for the band edges over many further k-points): 11 s on 4 vCPUs (AMD EPYC)."]}}